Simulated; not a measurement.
{"material": "AuIn2", "structure_type": "space group Fm-3m", "space_group": "Fm-3m (225)", "method": "Plane-wave PAW DFT, on a perfect, fully ordered crystal. r²SCAN, PBEsol and RPBE each relaxed it at 0 K within its space group, and searched its primitive cell for a lower electronic or magnetic state. Each keeps its own lattice. The main method is r²SCAN, whose lattice and moments any further method takes, with no such search. Spin–orbit coupling is left out unless it's named. Each film or square line is a flawless single crystal at 295 K, with the bulk's bands, and with walls that are assumed to scatter every electron diffusely. Grain boundaries, liners, surface states and confinement are left out, so the narrowest widths only show that model's limit. It's solved in the relaxation-time approximation, in which each state takes the transport time of the nearest patch of the Fermi surface in the bulk's full Boltzmann solution for scattering by phonons. A mean is over 192 evenly spread orientations, as for long grains in series.", "lab_check": "This model passed its lab check on elemental metals' films. With diffuse faces the main method differed from 16 measured rises in resistivity of thin single-crystal films, of 6 elemental metals and nearly all from one laboratory, by 39% on average (12 too low), where our limit for passing is 50%, and gave about half of the one magnet's. It differed from 12 less certain values by a factor of 1.5 on average. An earlier study of this model missed a stricter limit on more films. Lines are unchecked. No compound has a firm check.", "conventional_cell_by_method": {"r²SCAN": {"a_A": 6.5709}, "PBEsol": {"a_A": 6.5393}, "RPBE": {"a_A": 6.7832}}, "primitive_cell_in_r²SCAN": {"vectors_A": [[0.0, 3.2854, 3.2854], [3.2854, 0.0, 3.2854], [3.2854, 3.2854, 0.0]], "fractional_sites": [["Au", 0.0, 0.0, 0.0], ["In", 0.25, 0.25, 0.25], ["In", 0.75, 0.75, 0.75]]}, "largest_difference_from_a_fuller_solution_on_the_Cartesian_axes_at_5_to_20_nm_percent": {"r²SCAN": 0.9, "PBEsol": 1.0, "RPBE": 0.7, "r²SCAN with spin–orbit coupling": 0.9}, "widths_nm": [2, 3, 4, 5, 7, 10, 15, 20, 30, 50], "mean_resistivity_uohm_cm": {"r²SCAN": {"bulk": 7.71, "film": [30.7, 24.0, 20.3, 18.1, 15.3, 13.1, 11.3, 10.4, 9.46, 8.71], "line": [61.5, 43.9, 35.0, 29.6, 23.4, 18.7, 14.9, 13.1, 11.2, 9.71]}, "PBEsol": {"bulk": 7.58, "film": [30.8, 24.0, 20.3, 18.0, 15.3, 13.1, 11.2, 10.3, 9.35, 8.59], "line": [62.0, 44.2, 35.2, 29.8, 23.5, 18.7, 14.9, 13.0, 11.1, 9.6]}, "RPBE": {"bulk": 9.77, "film": [35.6, 27.9, 23.8, 21.2, 18.1, 15.6, 13.6, 12.6, 11.6, 10.8], "line": [69.2, 49.7, 39.7, 33.8, 26.8, 21.6, 17.5, 15.4, 13.4, 11.9]}, "r²SCAN with spin–orbit coupling": {"bulk": 8.55, "film": [32.8, 25.6, 21.8, 19.4, 16.5, 14.2, 12.3, 11.3, 10.3, 9.58], "line": [64.6, 46.2, 37.0, 31.3, 24.8, 19.9, 16.0, 14.1, 12.1, 10.6]}}, "least_and_most_of_the_orientations_tried_in_r²SCAN_uohm_cm": {"film": {"5 nm": [16.3, 19.9], "10 nm": [12.3, 13.9], "20 nm": [10.1, 10.7]}, "line": {"5 nm": [27.2, 31.9], "10 nm": [17.7, 19.6], "20 nm": [12.7, 13.4]}}, "by_top_face_in_r²SCAN_uohm_cm": {"(001), with the current along [110]": {"film": {"5 nm": 17.4, "10 nm": 13.0, "20 nm": 10.4}, "line": {"5 nm": 31.6, "10 nm": 19.4, "20 nm": 13.3}}, "(001), with the current at right angles to [110]": {"film": {"5 nm": 17.4, "10 nm": 13.0, "20 nm": 10.4}, "line": {"5 nm": 31.6, "10 nm": 19.4, "20 nm": 13.3}}, "(110), with the current along [1-10]": {"film": {"5 nm": 17.3, "10 nm": 12.8, "20 nm": 10.3}, "line": {"5 nm": 31.6, "10 nm": 19.4, "20 nm": 13.3}}, "(110), with the current at right angles to [1-10]": {"film": {"5 nm": 16.3, "10 nm": 12.3, "20 nm": 10.1}, "line": {"5 nm": 27.2, "10 nm": 17.7, "20 nm": 12.7}}, "(111), with the current along [10-1]": {"film": {"5 nm": 19.8, "10 nm": 13.8, "20 nm": 10.6}, "line": {"5 nm": 31.9, "10 nm": 19.6, "20 nm": 13.4}}, "(111), with the current at right angles to [10-1]": {"film": {"5 nm": 19.8, "10 nm": 13.8, "20 nm": 10.6}, "line": {"5 nm": 29.5, "10 nm": 18.6, "20 nm": 13.0}}}, "mean_resistivity_of_a_10_nm_line": {"range_across_methods_as_percent_of_their_mean": 15.0, "over_copper's_in_the_same_functional": {"r²SCAN": 2.3, "PBEsol": 2.33, "RPBE": 2.49, "r²SCAN with spin–orbit coupling": 2.45}}, "mean_resistivity_of_a_5_nm_line": {"range_across_methods_as_percent_of_their_mean": 13.0, "over_copper's_in_the_same_functional": {"r²SCAN": 2.04, "PBEsol": 2.07, "RPBE": 2.19, "r²SCAN with spin–orbit coupling": 2.16}}, "run_times": ["r²SCAN relaxation of the crystal, with a search for lower electronic states, in the DFT code (3 atoms): 21 s on 32 vCPUs (AMD EPYC 9755).", "PBEsol relaxation of the crystal, with a search for lower electronic states, in the DFT code (3 atoms): 45 s on 32 vCPUs (Intel Xeon).", "RPBE relaxation of the crystal, with a search for lower electronic states, in the DFT code (3 atoms): 45 s on 32 vCPUs (Intel Xeon).", "r²SCAN phonons and phonon-limited resistivity, in the DFT code (3 atoms): 160 s on 32 vCPUs (AMD EPYC).", "PBEsol phonons and phonon-limited resistivity, in the DFT code (3 atoms): 298 s on 32 vCPUs (Intel Xeon).", "RPBE phonons and phonon-limited resistivity, in the DFT code (3 atoms): 245 s on 32 vCPUs (AMD EPYC 9755).", "r²SCAN with spin–orbit coupling phonons and phonon-limited resistivity, in the DFT code (3 atoms): 75 s on one H100."]}